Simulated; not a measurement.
{"formula": "TlNpCl5", "space_group": "C2/c", "property": "Bader charges", "method": {"name": "r²SCAN+U (U = 1 eV on Np), with Bader's analysis of the density", "program": "our DFT code", "known_error": "In our tests on over 100 crystals, our DFT code's and VASP's mean charges of an element differed by 0.01 e in the median, and by about 0.3 e at most, in perchlorates, where our DFT code's match a calculation with all the electrons."}, "notes": ["Sites are numbered by element in the order of the structure's list, and are given only where an element's atoms differ by 0.05 e or more.", "A Bader charge is not an oxidation state: in a salt it's usually smaller, and in an alloy it also counts how the atoms share the space.", "Our own script averages the atoms' charges, and gives any maximum of the density on a bond between two like atoms of a non-metal or metalloid to those atoms.", "The values leave out spin–orbit coupling.", "The remaining notes are on the crystal's structure and ground state.", "The ground state's moments on neptunium are the spins alone, without the orbital moments that spin–orbit coupling brings. The real moments on neptunium, and their order, may be quite different, or they may vanish.", "With spin–orbit coupling a gap in r²SCAN+U is usually too narrow, so it needn't be nearer the real one than the gap without.", "r²SCAN+U can choose the wrong magnetic order, or give one to a crystal that really has none."], "caution": "The crystal's structure or ground state is in some doubt; see the notes after the results.", "structure": {"cell": {"a": 11.951, "b": 8.262, "c": 10.677, "beta": 113.75}, "sites": [["Tl", "4e", 0, 0.4746, 0.25], ["Np", "4a", 0, 0, 0], ["Cl", "4e", 0, 0.0679, 0.25], ["Cl", "8f", 0.0866, 0.2892, 1.0085], ["Cl", "8f", 0.2148, 0.1171, 0.6198]], "relaxed_in": "r²SCAN+U (U = 1 eV on Np)", "starting_structure": "a calculated one from the Alexandria database"}, "values": {"mean_charges_e": {"Tl": 0.82, "Np": 2.35, "Cl": -0.63}, "charges_of_unlike_sites_e": {"Cl1": -0.67, "Cl2": -0.64, "Cl3": -0.61}, "mean_basin_volumes_Å3": {"Tl": 33.5, "Np": 18.6, "Cl": 34.5}}, "ground_state": {"method": "r²SCAN+U", "program": "our DFT code", "energy_above_hull_meV_per_atom": 31, "magnetic_order": "antiferromagnetic", "kind_of_order_is_decided_in_this_method": false}, "notes_on_the_results": {"notes": ["The basins leave out 7% of the cell, where the density is under 0.001 electrons per bohr³.", "The remaining notes are on the crystal's structure and ground state.", "The magnetic order is undecided, since the lowest states are too close to rank with confidence.", "The gap depends on the order: in r²SCAN+U and on the same k-points, another state, with a net moment of 3.0 μB per formula unit, has a gap that is 0.25 eV narrower."]}, "run_times": {"this_property": ["Our DFT code, r²SCAN+U single point with Bader charges (14 atoms, 75 k-points, spin-polarised): 92 s on 16 vCPUs (Intel Xeon)."]}}